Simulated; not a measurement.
{"formula": "RaP3", "space_group": "C2/m", "property": "relaxed structure and formation energy", "method": {"name": "r²SCAN+rVV10", "program": "dft", "known_error": "On compounds with a large volume per atom in our tests, it missed measured formation enthalpies by 0.06 eV per atom and volumes by 1.7% on average."}, "notes": ["A learned potential took the relaxation's first steps, and DFT finished it. No distortion of lower symmetry was looked for, except any that an order of spins or orbitals brings, so the crystal may be unstable against one.", "The values with spin–orbit coupling rest on a further run, with no atom moved. All the others leave it out.", "The hull is built from a list of measured and predicted phases of these elements, in the same method. Most of those were relaxed by a learned potential and then loosely by DFT, which in a few left the potential's cell as it was.", "A label such as P1 counts that element's sites, in the structure's order.", "The formation energy is relative to bcc Ra and black P (measured enthalpies usually start from red P or else from white P, which lies higher).", "Nearly all the compounds of Ra from which the hull is built are copies of like elements' compounds, so a missing competing phase is likelier than usual.", "Radium has no stable isotope, so this crystal is radioactive."], "caution": "Some of these results are doubtful; see the notes after them.", "structure": {"cell": {"a": 11.943, "b": 7.742, "c": 4.873, "beta": 112.39}, "sites": [["Ra", "4i", 0.1735, 0, 0.31], ["P", "4i", 0.4114, 0, 0.0271], ["P", "8j", 0.0807, 0.2694, 0.7067]], "relaxed_in": "r²SCAN+rVV10", "before_relaxation": {"source": "a guess, made by putting other elements into another crystal's structure, with its cell estimated from like compounds, by learned potentials and a fit to DFT's volumes", "space_group": "C2/m", "cell": {"a": 11.99, "b": 7.834, "c": 4.898, "beta": 112.53}, "sites": [["Ra", "4i", 0.1735, 0, 0.3092], ["P", "4i", 0.4123, 0, 0.0326], ["P", "8j", 0.0784, 0.2733, 0.7069]]}}, "values": {"formation_energy_eV_per_atom": -0.785, "energy_above_hull_meV_per_atom": 0, "cohesive_energy_eV_per_atom": 3.86, "band_gap_eV": 0.85, "gap_is_direct": false, "least_direct_gap_eV": 0.94, "density_g_per_cm3": 5.08, "volume_Å3_per_atom": 26.04, "magnetic_order": "none", "formation_energy_with_spin_orbit_eV_per_atom": -0.785, "band_gap_with_spin_orbit_eV": 0.86, "least_direct_gap_with_spin_orbit_eV": 0.95, "dimensions_of_bonding": 3, "is_polar": false, "nearest_neighbours_Å": {"P–P": 2.19, "Ra–P": 3.31}, "neighbours": {"Ra": "10 P at 3.31 to 3.66 Å [2 more P at 4.18 Å]", "P1": "3 P (2 at 2.19 and 1 at 2.23 Å) and 2 Ra at 3.57 and 3.60 Å", "P2": "2 P at 2.19 Å (112° apart) and 4 Ra at 3.31 to 3.66 Å"}, "lowest_mixture_of_other_formulas": [{"formula": "Ra3P14", "space_group": "P2_1/c", "share_of_atoms": 0.531, "formation_energy_eV_per_atom": -0.589, "structure_is_by_analogy": true}, {"formula": "RaP2", "space_group": "P2_1/c", "share_of_atoms": 0.469, "formation_energy_eV_per_atom": -0.926, "structure_is_by_analogy": true}], "energy_above_that_mixture_meV_per_atom": -38}, "notes_on_the_results": {"notes": ["Through its 10 P, Ra shares faces with 4 Ra, edges with 4 Ra, and corners with 4 Ra.", "Another structure of this formula, one built by analogy with a form of BaP₃, in space group P2_1/c, lies 3 meV per atom above the crystal, which counts as a tie, and has nearly the same volume.", "The relaxed crystal is itself among the listed phases, one built by analogy with a form of BaP₃.", "No moments survive from a start with parallel spins.", "The band gap is indirect, from a point near k = (0.51, 0, −0.55) to a point near k = (0.24, 0, −0.05). The least direct gap lies at Γ. Here k is in the reciprocal axes of the conventional cell.", "At its size, the gap in r²SCAN+rVV10 is typically 20 to 40% too narrow, by our tests, and can be under half the real one."]}, "run_times": {"relaxation_and_ground_state": ["The learned potential PET-MAD, first guess at the structure, which DFT may not use (8 atoms): 16 s on 4 vCPUs (AMD EPYC).", "r²SCAN+rVV10 single point, 3 runs (8 atoms): from 11 s (60 k-points) to 27 s (45 k-points, spin-polarised) on 4 vCPUs (AMD EPYC), summing to 51 s.", "r²SCAN+rVV10 relaxation (8 atoms, 80 k-points, 7 steps): 38 s on 16 vCPUs (Intel Xeon).", "r²SCAN+rVV10 single point with band energies (8 atoms, 120 k-points, bands at 164 k-points): 11 s on 16 vCPUs (AMD EPYC).", "r²SCAN+rVV10 single point with band energies, 3 runs (8 atoms, 120 k-points): from 10 s (bands at 17 k-points) to 13 s (bands at 34 k-points) on 4 vCPUs (AMD EPYC), summing to 36 s.", "r²SCAN+rVV10+SOC single point with band energies (8 atoms, 60 k-points, bands at 12 k-points): 13 s on 16 vCPUs (AMD EPYC).", "Together these used 23 vCPU-minutes."]}}